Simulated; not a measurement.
{"formula": "Ag7PS6", "space_group": "P2_13", "property": "point defect", "of": {"defect": "N on S's site", "site": ["S", "12b", 0.1065, 0.6219, 0.1153]}, "method": {"name": "HSE06 supercell at one k-point, with the atoms held where r²SCAN left them after a search in PBEsol, and corrected for its size", "program": "VASP 6.6.1, with our DFT code for the band gap and the permittivities, and pydefect 0.10.1 for the correction"}, "notes": ["Only the nearest neighbours are listed, so longer bonds may be left out.", "The remaining notes are on the crystal's structure and ground state.", "r²SCAN puts Cu's and Ag's filled d levels too high, so such a compound's gap is typically 0.6 to 1.1 eV too narrow, and can close."], "caution": "Some of these results are doubtful; see the notes after them.", "values": {"host_band_gap_eV": 1.97, "stable_charges": null, "transition_levels": [{"charges": "+1/0", "above_valence_band_eV": null, "below_conduction_band_eV": null}, {"charges": "0/-1", "above_valence_band_eV": null, "below_conduction_band_eV": null}]}, "structure": {"cell": {"a": 10.433}, "sites": [["Ag", "4a", 0.0983, 0.0983, 0.0983], ["Ag", "12b", 0.016, 0.3499, 0.3226], ["Ag", "12b", 0.0265, 0.762, 0.7608], ["P", "4a", 0.4982, 0.4982, 0.4982], ["S", "4a", 0.2317, 0.2317, 0.2317], ["S", "4a", 0.6132, 0.6132, 0.6132], ["S", "4a", 0.9655, 0.9655, 0.9655], ["S", "12b", 0.1065, 0.6219, 0.1153]], "relaxed_in": "r²SCAN", "starting_structure": "a calculated one from the Materials Project"}, "ground_state": {"method": "r²SCAN", "program": "our DFT code", "energy_above_hull_meV_per_atom": 0, "magnetic_order": "none"}, "notes_on_the_results": {"notes": ["Charges from +1 to −1 were calculated, in a supercell of 56 atoms whose images lie 10.4 Å apart. There, at one mean-value k-point, away from Γ, VASP relaxed eleven defect structures with PBEsol, and then, with r²SCAN, the best at each charge that the defect held. A relaxation stops, often at its first step in the second functional, once it is predicted to gain under 4 meV more in the first or 8 meV in the second, and that gain is counted. One that runs out of steps may have up to 50 meV left. The size correction (after Kumagai and Oba) uses a static permittivity of 15.8. Of three sites it is on the one that is lowest at a charge of −1, by 2.02 and 2.09 eV in PBEsol. Its other charges were started only there, and on another site its levels may differ. Of the four sites that S has, only three were calculated.", "VASP then ran HSE06 on four of the defect's structures and on the perfect cell, with the atoms held. Those are the states that were stable in r²SCAN or might become so, and the hybrid hasn't tested any other charge. The valence-band top is the perfect cell's highest level, moved by r²SCAN's step from its k-point to the true top, and the gap of 2.0 eV is HSE06's by our DFT code.", "A carrier is widely spread in the hybrid. In so small a cell its exchange with itself and the size correction then make its level too deep, so that isn't settled. In our tests such acceptors came out 0.15 to 0.35 eV deeper than measured.", "As the Fermi level rises through the gap, the defect's charge seems to go from +1 to 0, then −1. (+1/0) isn't settled, and came out 0.06 eV above the valence-band top and 1.90 eV below the conduction-band bottom. (0/−1) isn't settled, and came out 0.20 eV above the valence-band top and 1.77 eV below the conduction-band bottom.", "Counting from the valence-band top, the study from r²SCAN's energies, in the same gap, has (0/−1) shallow, about 0.12 eV from the valence-band top by a hydrogen-like model.", "At a charge of −1, it has 1 P at 1.57 Å and 3 Ag at 2.25 to 2.31 Å, where S had 1 P at 2.06 Å and 3 Ag at 2.51 to 2.78 Å, and lies 0.3 Å off the site. At a charge of 0, with one unpaired electron, it has 1 P at 1.58 Å and 3 Ag at 2.25 to 2.31 Å, where S had 1 P at 2.06 Å and 3 Ag at 2.51 to 2.78 Å, and lies 0.3 Å off the site. At a charge of +1, it has 1 P at 1.59 Å and 3 Ag at 2.25 to 2.36 Å, where S had 1 P at 2.06 Å and 3 Ag at 2.51 to 2.78 Å, and lies 0.3 Å off the site, and one Ag atom has moved 0.9 Å towards the defect's site.", "At a charge of +1 and 0 a carrier has a wide orbital, which in so small a cell gains up to 0.12 eV too much by exchange with itself, so it may be bound that much less.", "At a charge of +1 at least one starting structure didn't settle, or rearranged the whole cell, and is left out."], "on_the_method": {"known_error": "Only two deep acceptors' levels were checked, which were 0.06 and 0.13 eV deeper than measured."}}, "run_times": {"this_property": ["Our DFT code, r²SCAN single point (56 atoms, 3×3×3 k-mesh): 22 s on 16 vCPUs (AMD EPYC).", "Our DFT code, HSE06 single point with band energies (56 atoms, 4 k-points, bands at 2 k-points): 5.5 min on 32 vCPUs (AMD EPYC).", "Our DFT code, r²SCAN single point with band energies (56 atoms, 3×3×3 k-mesh, bands at 4 k-points): 27 s on 16 vCPUs (AMD EPYC).", "Our DFT code, r²SCAN DFPT Γ-point phonons, permittivity and Born charges with their ground state (56 atoms, 3×3×3 k-mesh, further k-points of its own for the field's response): 13 min on 16 vCPUs (AMD EPYC).", "Our DFT code, r²SCAN DFPT Γ-point phonons with their ground state (56 atoms, 5×5×5 k-mesh): 32 min on 16 vCPUs (AMD EPYC).", "pydefect, finite-size charge corrections, 12 runs: 2 to 3 s each on 4 vCPUs, summing to 30 s.", "Its runs, timed or not, include those on the perfect crystal, and the semilocal search for the defect's structures."]}}